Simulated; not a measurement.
{"formula": "CrVO3", "space_group": "P1", "property": "band gap", "method": {"name": "HSE06, without phonons or spin–orbit coupling", "program": "dft", "known_error": "In our tests on 44 magnetic insulators of 3d metals, HSE06 missed the measured gap, mostly an edge of absorption, by 0.7 eV on average, and was usually too wide."}, "notes": ["Whether the gap is direct is judged in the zone of the magnetic cell, which is twice as large as the crystal's primitive cell and folds its bands.", "HSE06 can hold up moments and open a false gap in a compound that is really a metal, as many with one d electron or a mixed valence are.", "The remaining notes are on the crystal's structure and ground state.", "r²SCAN+U can choose the wrong magnetic order, or give one to a crystal that really has none."], "caution": "The crystal's structure or ground state is in some doubt; see the notes after the results.", "structure": {"cell": {"a": 4.998, "b": 5.43, "c": 8.666, "alpha": 105.92, "beta": 89.84, "gamma": 117.39}, "sites": [["Cr", "1a", 0, 0, 0], ["Cr", "1a", 0.2072, 0.4166, 0.4], ["Cr", "1a", 0.5018, 1.0027, 0.4942], ["Cr", "1a", 0.7502, 0.5003, 0.2478], ["V", "1a", 0.251, 0.5072, 0.747], ["V", "1a", 0.4518, 0.9057, 0.1492], ["V", "1a", 0.7024, 0.403, 0.8987], ["V", "1a", 0.9526, 0.9077, 0.6488], ["O", "1a", 0.002, 0.7077, 0.1034], ["O", "1a", 0.0107, 0.708, 0.7989], ["O", "1a", 0.0498, 0.7064, 0.4478], ["O", "1a", 0.4086, 0.208, 0.6962], ["O", "1a", 0.448, 0.2085, 0.0476], ["O", "1a", 0.4516, 0.2104, 0.3517], ["O", "1a", 0.5103, 0.7146, 0.6011], ["O", "1a", 0.506, 0.7042, 0.2962], ["O", "1a", 0.5509, 0.712, 0.9487], ["O", "1a", 0.911, 0.2105, 0.2003], ["O", "1a", 0.9537, 0.2051, 0.8544], ["O", "1a", 0.9485, 0.2087, 0.543]], "relaxed_in": "r²SCAN+U (U = 1 eV on Cr and 1 eV on V)", "starting_structure": "a calculated one from the Materials Project"}, "values": {"band_gap_eV": 2.15, "gap_type": "direct", "least_direct_gap_eV": 2.15, "sizes_of_the_largest_moments_within_atomic_spheres_μB": {"Cr": 2.45, "V": 1.52}}, "ground_state": {"method": "r²SCAN+U", "program": "dft", "energy_above_hull_meV_per_atom": 9, "band_gap_eV": 0.74, "magnetic_order": "antiferromagnetic", "kind_of_order_is_decided_in_this_method": false}, "notes_on_the_results": {"notes": ["The remaining notes are on the crystal's structure and ground state.", "The magnetic order is undecided, since the lowest states are too close to rank with confidence.", "The gap depends on the order: in r²SCAN+U and on the same k-points, another state, with a net moment of 0.5 μB per formula unit, has a gap that is 0.16 eV wider."]}, "run_times": {"this_property": ["HSE06 single point with band energies (40 atoms, 24 k-points, bands at 4 k-points, spin-polarised): 2.4 min on 32 vCPUs (Intel Xeon)."]}}